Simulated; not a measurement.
{"formula": "BaW2TeO9", "space_group": "P2_1", "property": "point defect", "of": {"defect": "Ba on Te's site"}, "method": {"name": "r²SCAN supercell at one k-point, searched from several starting structures in PBEsol, corrected for its size, and set against HSE06's band edges", "program": "VASP 6.6.1, with our DFT code for the band edges and the permittivity, and pydefect 0.10.1 for the correction"}, "notes": ["Charges from +4 to −2 were calculated, in a supercell of 104 atoms whose images lie 11.6 Å apart. There, at one mean-value k-point, away from Γ, VASP relaxed 21 defect structures with PBEsol, and then, with r²SCAN, the best at each charge that the defect held. A relaxation stops, often at its first step in the second functional, once it is predicted to gain under 4 meV more in the first or 8 meV in the second, and that gain is counted. One that runs out of steps may have up to 50 meV left. The size correction (after Kumagai and Oba) uses a static permittivity of 13 to 23 by axis.", "The band edges are HSE06's, by our DFT code, 4.6 eV apart. Aligned by the mean electrostatic potential, HSE06's valence-band top lies 0.60 eV below r²SCAN's, and its conduction-band bottom 0.42 eV above r²SCAN's, whose gap is 3.59 eV with the supercell's settings. These values leave out spin–orbit coupling, which narrows the ground state's gap by 0.08 eV. Unless it is said below, a deep level stays put while those edges move, so its depth changes by that edge's shift.", "This Ba has no valence electron left to give once the defect's charge is −2, so at 0 and +4 the further holes are on the host's atoms. Only the nearest neighbours are listed, so longer bonds may be left out.", "The remaining notes are on the crystal's structure and ground state.", "A real form can lie above another if it is made at high pressure or temperature. DFT can also misrank two forms, as r²SCAN puts rutile above anatase, and hcp Co above bcc.", "In a wide-gap oxide of Ti, V, Nb, Ta, Mo or W, the gap in r²SCAN is typically 0 to 15% below the measured edge of absorption, by our tests."], "caution": "Some of these results are doubtful; see the notes after them.", "values": {"stable_charges": null, "transition_levels": null}, "structure": {"cell": {"a": 5.518, "b": 7.471, "c": 8.914, "beta": 90.38}, "sites": [["Ba", "2a", 0.2339, 0, 0.4372], ["W", "2a", 0.2797, 0.5201, 0.2638], ["W", "2a", 0.2777, 0.6985, 0.8243], ["Te", "2a", 0.1231, 0.2588, 0.9134], ["O", "2a", 0.0117, 0.144, 0.7037], ["O", "2a", 0.0399, 0.4813, 0.8289], ["O", "2a", 0.0494, 0.3413, 0.1254], ["O", "2a", 0.2074, 0.6779, 0.0564], ["O", "2a", 0.2123, 0.7195, 0.6314], ["O", "2a", 0.2692, 0.3719, 0.416], ["O", "2a", 0.4668, 0.9047, 0.8562], ["O", "2a", 0.4826, 0.0463, 0.1712], ["O", "2a", 0.478, 0.6844, 0.3334]], "relaxed_in": "r²SCAN", "starting_structure": "a measured one from the Crystallography Open Database"}, "ground_state": {"method": "r²SCAN", "program": "our DFT code", "energy_above_hull_meV_per_atom": 8, "magnetic_order": "none"}, "notes_on_the_results": {"notes": ["The defect's levels aren't settled, since at a charge of +4 the whole cell rearranged. Started from the same rearrangement, the perfect supercell gains nothing that matters in PBEsol, so the rearrangement is the defect's own, and reaches too far for this cell.", "The study goes on without counting those runs of the defect, so none of the numbers below is settled. As the Fermi level rises through the gap, the defect's charge goes from +4 to +3, then 0, then −1, then −2. (+4/+3) lies 0.24 eV above the valence-band top and 4.37 eV below the conduction-band bottom. (+3/0) lies 1.10 eV above the valence-band top and 3.51 eV below the conduction-band bottom. It takes more than one electron at once (negative U), and there the charge +2 lies 0.33 eV higher and +1 lies 0.11 eV higher. (0/−1) isn't settled: it comes out 1.54 eV above the valence-band top and 3.07 eV below the conduction-band bottom, but would move towards the trapped hole's level by as much as that one is too deep. The crossing (0/−2) doesn't depend on that, and lies 1.74 eV above the valence-band top. (−1/−2) lies 1.94 eV above the valence-band top and 2.67 eV below the conduction-band bottom: its hole traps itself on a single O (one with 3 Ba and 1 W neighbours). That comes from the closed shell's own orbital, counted from the band edge, which avoids the self-interaction that spreads such a carrier. This level moves with that edge, so HSE06's shift is no part of its depth.", "At a charge of −2, it has 10 O at 2.62 to 3.00 Å, where Te had 4 O at 1.88 to 2.14 Å, and lies 0.8 Å off the site. At a charge of 0, it has 10 O at 2.64 to 2.99 Å, where Te had 4 O at 1.88 to 2.14 Å, and lies 0.8 Å off the site, and 2 O atoms have moved 0.6 to 0.7 Å off their sites, and two O have formed a bond of 1.51 Å. At a charge of +3, with one unpaired electron and 79% of the atoms' spin on two O, it has 12 O at 2.68 to 3.11 Å, where Te had 4 O at 1.88 to 2.14 Å, and lies 0.9 Å off the site, and one O atom has moved 1.7 Å off its site, and two O have formed a bond of 1.33 Å. At a charge of +4, it has 10 O at 2.62 to 2.97 Å, where Te had 4 O at 1.88 to 2.14 Å (of which 1 O is now 3.30 Å away), and lies 0.8 Å off the site, and one O atom has moved 1.9 Å off its site, and two O have formed a bond of 1.45 Å. At a charge of −1 the defect has the trapped hole. 74% of its orbital is on one O, with 20% in all on two more O nearby. The first O's bond to W, of 1.81 Å, lengthens by 0.16 Å, and its 3 bonds to Ba, of 2.84 to 3.23 Å, change by between −0.13 and +0.53 Å. The O moves 0.33 Å relative to those neighbours.", "Formation energy, not settled: 2.09 eV with the Fermi level in mid-gap (−0.33 eV at the valence-band top and −2.53 eV at the conduction-band bottom), under the conditions of growth that favour the defect most, with chemical potentials, counted from the elements at 0 K, of −6.90 eV for Ba and −0.97 eV for Te, in equilibrium with O₂ gas at 1000 K and 1 bar, solid TeO₂ from the Materials Project, solid WO₃ from the Materials Project and solid BaWO₄ from the Materials Project. Under the conditions that favour it least, it costs 0.49 eV more. Where the energy is below zero, the defect would form until it had moved the Fermi level.", "At a charge of −1 the defect can capture an electron from the conduction-band bottom, which frees 2.67 eV. Its luminescence isn't settled, since its levels aren't, so these numbers are only for information. The atoms then move, by 5.6 amu^½ Å in mass-weighted distance, and give 1.50 eV to phonons, so the emission peaks at 1.17 eV. Of that relaxation, 0.31 eV is the correction for the cell's size, mostly for the ions' polarisation beyond it. The motion and its forces are only those within the cell. By the forces that set off that motion, the phonons' mean energy is 47 meV, and so the Huang–Rhys factor is 32. That makes the band 0.63 eV wide at half its height in the cold, and 0.74 eV at 300 K. The two states' parabolas cross 0.23 eV up, which is the classical barrier to capture without light. Any error in HSE06's gap passes into these energies.", "At a charge of +4 at least one starting structure didn't settle, or rearranged the whole cell, and is left out. That near the valence-band top, and at so high a charge, (+4/+3) may not lie in the gap at all, given the error of the correction for the cell's size.", "These further numbers aren't settled. Another state at a charge of +4 isn't counted, since the whole cell rearranged. If it is counted, then by r²SCAN's own states, at +4, +3, +2, +1, 0, −1 and −2, without the trapped one, (+4/+3) lies 0.85 eV above the valence-band top.", "The remaining notes are on the crystal's structure and ground state.", "The crystal lies 8 meV per atom above another structure of this formula, in space group Pnma."], "on_the_method": {"known_error": "This sort of defect wasn't checked systematically, but donors' levels deeper than 0.1 eV were 0.4 eV from measured ones on average, and anion vacancies' 0.6 eV; formation energies were 0.5 eV off for Schottky and Frenkel pairs, nearly all in halides, and a like calculation of neutral oxygen vacancies was 0.8 eV off."}}, "run_times": {"this_property": ["Our DFT code, HSE06 single point with band energies (26 atoms, 16 k-points, bands at 5 k-points): 3.2 min on 16 vCPUs (AMD EPYC).", "Our DFT code, r²SCAN single point with band energies (26 atoms, 48 k-points, bands at 4 k-points): 15 s on 16 vCPUs (AMD EPYC).", "Our DFT code, r²SCAN DFPT Γ-point phonons, permittivity and Born charges with their ground state (26 atoms, 24 k-points, further k-points of its own for the field's response): 88 s on 16 vCPUs (AMD EPYC).", "pydefect, finite-size charge corrections, 30 runs: 2 to 6 s each on 4 vCPUs, summing to 76 s.", "Its runs, timed or not, include those on the perfect crystal, and any on an element, but not those behind its hull of competing phases."]}}